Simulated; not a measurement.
{"fragment": "Ru(EtCp)", "formula": "RuC7H9", "abbreviations": {"EtCp": "ethylcyclopentadienyl, C7H9"}, "face": "Ru(0001)", "about": "Part of a network of reactions for the thermal atomic layer deposition of Ru on itself. The slab was cut from the crystal at rev-vdW-DF2's lattice (a = 2.711, c = 4.276 Å), and is 6.4 Å thick, with its lowest 50% of atoms held. In rev-vdW-DF2's tests of this slab with Cl, CO and an adatom, a finer k-mesh than the energies' moved an energy of adsorption by up to 0.01 eV (0.5%), a wider cell (where the site was the same) by 0.01 eV (0.6%), and more held layers by 0.07 eV (3.3%), where the percentages are of those energies' mean size.", "method": "Plane-wave PAW DFT. rev-vdW-DF2 made the structures and vibrations, from starts that learned potentials proposed, and r²SCAN+rVV10, optB88-vdW and RPBE are single points on those structures. optB88-vdW is close kin to rev-vdW-DF2, so their agreement shows little, and RPBE has no dispersion, so it binds large fragments too weakly. A star marks what is adsorbed. Each fragment is alone in its cell on a clean face, where a film that grows is crowded and rough. Energies are electronic, with no zero-point energy unless they say so. The slab is Ru64, with its lowest 32 atoms held, in a cell of 1.02 nm² by 25 Å, with a dipole correction. Its k-mesh is 2×2 shifted for structures and 3×3 shifted for energies, which are extrapolated from a Gaussian smearing of 0.2 eV. Each energy had a search for lower electronic states. rev-vdW-DF2's also tested for a magnet, and the other methods have spin only where it found one. Free molecules and solids were relaxed in rev-vdW-DF2 too, in cells and meshes of their own, and each method has one cutoff for them and the slab. Atoms count as bonded within 1.22 times the sum of their covalent radii plus 0.1 Å, and hollows of different stacking aren't told apart. Wavenumbers are with the slab held still, so by the reduced mass the stretch of a bond to one of its atoms is too low, by up to about half where that atom is much the lighter.", "search": "The learned potential PET-MAD relaxed 64 starts, which were made by docking it at random sites. It then tried 32 changes to the lowest. Another learned potential relaxed 96 more starts. DFT relaxed 5 of the proposed structures.", "known_errors": ["Against 9 binding energies of H, O and small molecules on Ru, Rh and Ir, derived from measurements, the mean absolute error was 0.33 eV (29% of the mean size) in rev-vdW-DF2, 0.49 (43%) in r²SCAN+rVV10, 0.33 (29%) in optB88-vdW and 0.29 (25%) in RPBE. In rev-vdW-DF2, all of them were too strong. RPBE's error is mostly that of NH₃ and two alkanes, which it binds too weakly or not at all. In rev-vdW-DF2, 7 differences between them of over 0.2 eV (0.61 on average) were 25% off, and 100% had the right sign. So rev-vdW-DF2 missed our pass mark (0.2 eV and 25%, with differences under 50% off and 85% right in sign). Trends between faces are barely tested. No measured case had a halogen, a precursor or a large ligand, or was on Mo or a compound.", "In all 26 whole reactions that were checked against tabulated enthalpies (of metal halides, carbonyls and RuO₄), all four methods put the way from the gaseous precursor to the film too far uphill, by a mean 1.6 to 1.9 eV a molecule (47% to 57% of the mean size). Their spread doesn't show this error, and how it's shared among the steps is unknown.", "A random 75 early fragments were searched again, about three times as hard and from another seed. In rev-vdW-DF2 that found a state over 0.1 eV lower (3% of a mean formation energy) in 6 of them, by at most 0.8 eV. The larger ones among them had had about 50 to 65 starts on PET-MAD, where later ones have 112."], "formation_energy_eV": {"reaction": "Ru(solid) + 7 CH4(g) → Ru(EtCp)* + 9.5 H2(g)", "rev-vdW-DF2": 5.88, "r²SCAN+rVV10": 6.5, "optB88-vdW": 5.78, "RPBE": 7.75, "range": "1.97 eV, 30% of their mean size (0.72 eV without RPBE)", "signs": "agree"}, "in_rev-vdW-DF2": {"bonded": "Ru to 3 Ru", "bonds_to_the_slab_Å": {"Ru1–Ru(s)": [2.43, 2.45, 2.47]}, "own_bonds_Å": {"C2–C6": 1.52, "Ru1–C9": 2.3, "C6–C9": 1.5, "Ru1–C10": 2.27, "C9–C10": 1.44, "Ru1–C12": 2.27, "C10–C12": 1.43, "Ru1–C14": 2.27, "C12–C14": 1.43, "Ru1–C16": 2.28, "C9–C16": 1.44, "C14–C16": 1.43}, "bader_charge_e": 0.11, "bader_charges_e": {"Ru1": 0.23, "C2": 0.02, "C6": 0.07, "C9": -0.08, "C10": -0.11, "C12": -0.1, "C14": -0.1, "C16": -0.1}, "work_function_eV": {"clean": 5.3, "with_it": 4.31}, "d_band_centre_of_the_bonded_atoms_when_clean_eV": -1.46, "largest_move_of_a_slab_atom_Å": 0.16, "wavenumbers_cm-1": "36 49 53 65 73 87 138 166 221 246 295 315 348 415 559 567 613 752 787 793 813 839 872 885 970 1013 1032 1042 1045 1052 1190 1217 1243 1296 1337 1355 1361 1387 1408 1421 1440 1455 2869 2904 2929 2973 3013 3135 3140 3151 3157", "poses_and_their_eV_above_it_on_the_structures_mesh": [["Ru to 3 Ru", 0.0], ["Ru to 3 Ru", 0.04], ["Ru to 3 Ru", 0.05]], "structure_Å": "Ru1 0.00 0.00 1.80; C2 0.32 -3.58 3.63; H3 0.87 -4.53 3.68; H4 -0.14 -3.53 2.62; H5 -0.49 -3.61 4.37; C6 1.26 -2.40 3.87; H7 2.11 -2.45 3.17; H8 1.69 -2.48 4.88; C9 0.61 -1.05 3.75; C10 -0.79 -0.74 3.80; H11 -1.60 -1.46 3.85; C12 -0.94 0.68 3.75; H13 -1.88 1.22 3.75; C14 0.36 1.26 3.66; H15 0.58 2.32 3.58; C16 1.31 0.20 3.65; H17 2.39 0.31 3.58; Ru(s) 1.51 -0.86 0.04; Ru(s) 0.04 1.70 0.04; Ru(s) -1.45 -0.87 0.05"}, "run_times": ["a search for a fragment's poses with the learned potential PET-MAD (81 atoms): 197 s on 16 vCPUs (AMD EPYC).", "relaxations with a learned potential, and not DFT (81 atoms): 21 s on one shared H100.", "rev-vdW-DF2 relaxation of a slab, 6 runs (64 to 81 atoms): 29 to 341 s each on 16 vCPUs (AMD EPYC).", "rev-vdW-DF2 single point on a slab, with a search for lower electronic states, 3 runs (64 to 81 atoms): 18 to 319 s each on 16 vCPUs (AMD EPYC).", "r²SCAN+rVV10 single point on a slab, with a search for lower electronic states, 2 runs (64 to 81 atoms): 115 to 142 s each on 16 vCPUs (AMD EPYC).", "optB88-vdW single point on a slab, with a search for lower electronic states, 2 runs (64 to 81 atoms): 35 to 42 s each on 16 vCPUs (AMD EPYC).", "RPBE single point on a slab, with a search for lower electronic states, 2 runs (64 to 81 atoms): 31 to 40 s each on 16 vCPUs (AMD EPYC).", "rev-vdW-DF2 force constants of an adsorbate by finite differences in the DFT code, 3 runs (81 atoms): 444 to 567 s each on 16 vCPUs (AMD EPYC)."]}